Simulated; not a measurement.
{"formula": "C17H14N4S", "space_group": "P2_1", "property": "electric field gradients and quadrupole couplings", "method": {"name": "r²SCAN+rVV10", "program": "dft", "known_error": "In our tests on 74 crystals, 83 quadrupole couplings of various elements lay typically 10% from the measured ones, and within 25% four times in five, though small ones can be far off."}, "notes": ["The gradients are for atoms at rest. Vzz is the tensor's principal value of largest size. A coupling is the size of eQVzz/h, for the isotope's tabulated quadrupole moment Q (Stone, IAEA, INDC(NDS)-0833, 2021). A site's number counts its element's sites in the structure's order.", "Our tests had no ²H, and no ¹⁴N in a molecule. Where water or a CH₃, NH₃ or NH₄ group turns, a measured coupling is an average, and can be far smaller.", "The remaining notes are on the crystal's structure and ground state.", "In a crystal of molecules, the gap in r²SCAN+rVV10 was typically 35 to 45% narrower than by G₀W₀ in our tests."], "caution": "Some of these results are doubtful; see the notes after them.", "structure": {"cell": {"a": 9.52, "b": 6.189, "c": 12.757, "beta": 108.46}, "sites": [["C", "2a", 0.0014, 0, 0.1598], ["C", "2a", 0.0416, 0.3383, 0.922], ["C", "2a", 0.0834, 0.6824, 0.8481], ["C", "2a", 0.0991, -0.0125, 0.5849], ["C", "2a", 0.1082, 0.1687, 0.6513], ["C", "2a", 0.1663, 0.3638, 0.0119], ["C", "2a", 0.1952, -0.0267, 0.5227], ["C", "2a", 0.2133, 0.7126, 0.9389], ["C", "2a", 0.2124, 0.3265, 0.6541], ["C", "2a", 0.2543, 0.5513, 0.0237], ["C", "2a", 0.3009, 0.9004, 0.949], ["C", "2a", 0.3075, 0.2965, 0.5912], ["C", "2a", 0.3706, 0.3957, 0.281], ["C", "2a", 0.3816, 0.5895, 0.1165], ["C", "2a", 0.4226, 0.9317, 0.0403], ["C", "2a", 0.4273, 0.443, 0.5935], ["C", "2a", 0.4628, 0.7751, 0.1243], ["H", "2a", 0.0252, 0.6935, 0.0866], ["H", "2a", 0.0182, 0.8617, 0.5805], ["H", "2a", 0.0345, 0.1869, 0.7004], ["H", "2a", 0.0492, 0.8088, 0.7863], ["H", "2a", 0.1028, 0.9795, 0.2284], ["H", "2a", 0.1972, 0.2399, 0.075], ["H", "2a", 0.1917, 0.8356, 0.469], ["H", "2a", 0.2214, 0.4705, 0.7043], ["H", "2a", 0.2684, 1.0219, 0.8844], ["H", "2a", 0.3738, 0.185, 0.4074], ["H", "2a", 0.4406, 0.299, 0.8045], ["H", "2a", 0.5116, 0.3245, 0.1971], ["H", "2a", 0.4884, 0.0771, 0.0482], ["H", "2a", 0.4903, 0.4068, 0.5377], ["N", "2a", 0.2968, 0.1231, 0.5252], ["N", "2a", 0.4308, 0.4289, 0.2002], ["N", "2a", 0.4224, 0.2223, 0.3474], ["N", "2a", 0.4625, 0.6037, 0.6609], ["S", "2a", 0.2404, 0.5526, 0.3047]], "relaxed_in": "r²SCAN+rVV10", "starting_structure": "a measured one from the Crystallography Open Database"}, "values": {"sites": {"C1": {"Vzz_1e21_V_per_m2": 3.07, "asymmetry": 0.16}, "C2": {"Vzz_1e21_V_per_m2": 3.27, "asymmetry": 0.12}, "C3": {"Vzz_1e21_V_per_m2": 2.87, "asymmetry": 0.3}, "C4": {"Vzz_1e21_V_per_m2": 3.0, "asymmetry": 0.07}, "C5": {"Vzz_1e21_V_per_m2": 3.85, "asymmetry": 0.02}, "C6": {"Vzz_1e21_V_per_m2": 2.91, "asymmetry": 0.25}, "C7": {"Vzz_1e21_V_per_m2": 3.2, "asymmetry": 0.61}, "C8": {"Vzz_1e21_V_per_m2": 2.83, "asymmetry": 0.17}, "C9": {"Vzz_1e21_V_per_m2": 2.9, "asymmetry": 0.13}, "C10": {"Vzz_1e21_V_per_m2": 2.62, "asymmetry": 0.19}, "C11": {"Vzz_1e21_V_per_m2": 2.89, "asymmetry": 0.28}, "C12": {"Vzz_1e21_V_per_m2": 2.62, "asymmetry": 0.57}, "C13": {"Vzz_1e21_V_per_m2": 2.39, "asymmetry": 0.8}, "C14": {"Vzz_1e21_V_per_m2": -2.82, "asymmetry": 0.45}, "C15": {"Vzz_1e21_V_per_m2": 2.93, "asymmetry": 0.16}, "C16": {"Vzz_1e21_V_per_m2": 2.26, "asymmetry": 0.44}, "C17": {"Vzz_1e21_V_per_m2": 2.88, "asymmetry": 0.05}, "H1": {"Vzz_1e21_V_per_m2": 2.83, "asymmetry": 0.04, "isotope": "2H", "quadrupole_coupling_size_MHz": 0.195, "highest_NQR_line_MHz": 0.149}, "H2": {"Vzz_1e21_V_per_m2": 2.87, "asymmetry": 0.05, "isotope": "2H", "quadrupole_coupling_size_MHz": 0.198, "highest_NQR_line_MHz": 0.151}, "H3": {"Vzz_1e21_V_per_m2": 2.81, "asymmetry": 0.03, "isotope": "2H", "quadrupole_coupling_size_MHz": 0.194, "highest_NQR_line_MHz": 0.147}, "H4": {"Vzz_1e21_V_per_m2": 2.87, "asymmetry": 0.07, "isotope": "2H", "quadrupole_coupling_size_MHz": 0.199, "highest_NQR_line_MHz": 0.152}, "H5": {"Vzz_1e21_V_per_m2": 2.85, "asymmetry": 0.04, "isotope": "2H", "quadrupole_coupling_size_MHz": 0.197, "highest_NQR_line_MHz": 0.15}, "H6": {"Vzz_1e21_V_per_m2": 2.9, "asymmetry": 0.07, "isotope": "2H", "quadrupole_coupling_size_MHz": 0.2, "highest_NQR_line_MHz": 0.153}, "H7": {"Vzz_1e21_V_per_m2": 2.74, "asymmetry": 0.07, "isotope": "2H", "quadrupole_coupling_size_MHz": 0.19, "highest_NQR_line_MHz": 0.146}, "H8": {"Vzz_1e21_V_per_m2": 2.84, "asymmetry": 0.04, "isotope": "2H", "quadrupole_coupling_size_MHz": 0.196, "highest_NQR_line_MHz": 0.149}, "H9": {"Vzz_1e21_V_per_m2": 2.86, "asymmetry": 0.06, "isotope": "2H", "quadrupole_coupling_size_MHz": 0.198, "highest_NQR_line_MHz": 0.151}, "H10": {"Vzz_1e21_V_per_m2": 2.5, "asymmetry": 0.22, "isotope": "2H", "quadrupole_coupling_size_MHz": 0.172, "highest_NQR_line_MHz": 0.139}, "H11": {"Vzz_1e21_V_per_m2": 2.95, "asymmetry": 0.06, "isotope": "2H", "quadrupole_coupling_size_MHz": 0.204, "highest_NQR_line_MHz": 0.156}, "H12": {"Vzz_1e21_V_per_m2": 3.51, "asymmetry": 0.18, "isotope": "2H", "quadrupole_coupling_size_MHz": 0.242, "highest_NQR_line_MHz": 0.193}, "H13": {"Vzz_1e21_V_per_m2": 2.89, "asymmetry": 0.05, "isotope": "2H", "quadrupole_coupling_size_MHz": 0.2, "highest_NQR_line_MHz": 0.152}, "H14": {"Vzz_1e21_V_per_m2": 2.69, "asymmetry": 0.11, "isotope": "2H", "quadrupole_coupling_size_MHz": 0.186, "highest_NQR_line_MHz": 0.144}, "N1": {"Vzz_1e21_V_per_m2": -8.84, "asymmetry": 0.23, "Vzz_axis": "at 57° to its shortest bond (to C)", "isotope": "14N", "quadrupole_coupling_size_MHz": 4.37, "highest_NQR_line_MHz": 3.53}, "N2": {"Vzz_1e21_V_per_m2": -9.1, "asymmetry": 0.2, "Vzz_axis": "at 88° to the line to its nearest atom, an H", "isotope": "14N", "quadrupole_coupling_size_MHz": 4.5, "highest_NQR_line_MHz": 3.59}, "N3": {"Vzz_1e21_V_per_m2": -8.48, "asymmetry": 0.71, "Vzz_axis": "at 88° to the line to its nearest atom, an H", "isotope": "14N", "quadrupole_coupling_size_MHz": 4.19, "highest_NQR_line_MHz": 3.88}, "N4": {"Vzz_1e21_V_per_m2": -10.6, "asymmetry": 0.26, "Vzz_axis": "at 41° to its shortest bond (to C)", "isotope": "14N", "quadrupole_coupling_size_MHz": 5.24, "highest_NQR_line_MHz": 4.28}, "S": {"Vzz_1e21_V_per_m2": 20.8, "asymmetry": 0.77, "isotope": "33S", "quadrupole_coupling_size_MHz": 34.9, "highest_NQR_line_MHz": 19.1}}}, "ground_state": {"method": "r²SCAN+rVV10", "program": "dft", "energy_above_hull_meV_per_atom": 225, "magnetic_order": "none"}, "notes_on_the_results": {"notes": ["By Löwdin's projections, N1's p orbital along the axis of Vzz holds 1.59 electrons, and the two across it 1.16 each on average; N2's p orbital along the axis of Vzz holds 1.63 electrons, and the two across it 1.23 each on average; N4's p orbital along the axis of Vzz holds 1.58 electrons, and the two across it 1.09 each on average. These counts move charge from anions to cations, so they compare only between sites with like neighbours, and to about 0.03 electron. In our tests such counts followed large changes of a gradient, but not always those of about 10%.", "Where the asymmetry is near 1, Vzz's sign and axis say little.", "The remaining notes are on the crystal's structure and ground state.", "Its volume ends 6% smaller than in the measured structure from which it began. The calculation leaves out thermal and zero-point expansion."]}, "run_times": {"this_property": ["r²SCAN+rVV10 single point with electric field gradients (72 atoms, 60 k-points): 51 s on 16 vCPUs (Intel Xeon).", "r²SCAN+rVV10 single point (72 atoms, 60 k-points): 96 s on 16 vCPUs (Intel Xeon).", "Together these used 39 vCPU-minutes."]}}